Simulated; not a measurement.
{"material": "amorphous SiO₂/largely crystalline HfO₂ with an oxide layer of Y, at 3.6×10¹⁴ cations/cm²", "family": "thinner and thicker dipole layers between amorphous silica and largely crystalline hafnia", "design": {"dopant": "Y", "codopant": null, "share": 50, "cations": 4}, "added_cations_1e14_per_cm2": {"Y": 3.63}, "method": "Learned potentials made this structure. NEP89 quenched the two films, and PET-MAD relaxed them, and then, with every mass set to 25 u, melted the middle of the stack at 5000 K, held it at 3200 K for 4.5 ps, cooled it to 1400 K in 9 ps and then to 100 K, and relaxed it. r²SCAN at 500 eV (PAW, Γ point, dipole correction) then relaxed it for up to 12 steps, towards 0.12 eV/Å. Atoms tagged 0 stayed where the potentials put them, and those tagged 2 moved as one body. The undoped stacks' and crystalline oxides' values were calculated beforehand in the DFT code, with the same PAW files. A threshold shift is the vacuum step of a blank, which is the same stack with a layer of HfO₂, less this stack's. The blank's layer has as many cations as this one. What HSE06 adds to the blank is taken from a blank with eight. No cell was tested for whether bonds still join the silica to the hafnia.", "check_against_measurements": "At this dose the method failed its check. With La, Al and Y, mean shifts from the blank were 0.165 V off, where predicting no shift gives 0.166, though the three came out in the measured order. From the stack with no layer, which wasn't the check's zero, they were 0.05 V off. The measured values were interpolated or scaled from other doses, and the other elements and quantities are unchecked at this one. Measured with Y alone, in other stacks: −0.14 V for 0.1 nm of its oxide, and −0.22 V for 0.7 nm (Zheng et al., IEEE Transactions on Electron Devices, 2022).", "limits": "There is no silicon channel, gate metal or fixed charge, and the layer was put at the interface by hand. The potentials have no explicit long-range electrostatics. PET-MAD's energies favour large dipoles more than r²SCAN's do, so it probably exaggerates differences between layers. The slab's free faces can set its gap. The melt's height is fixed by an assumed volume for each oxide, which the added thickness mostly repeats.", "note": "This is one small glass. Its step scatters from glass to glass by 0.6 to 1.2 V, depending on the layer, so only the mean of many is a prediction. A state's shares are as the DFT code divides it among the atoms, and another division would give other shares.", "zero_of_the_shifts": "The blank only adds HfO₂ to HfO₂, which should shift nothing, yet its vacuum step lies 0.21 ± 0.05 V from that of the stack with no layer, for an unknown cause. So the zero of these shifts is unsure by about that much, and those from the blank were mostly more negative than the measured ones. This layer's mean shift is negative from the blank and positive from the stack with no layer, so the calculation doesn't show which way it moves a threshold.", "threshold_shift_of_all_cells_V": {"mean": -0.165, "standard_error": 0.071, "cells": 128, "mean_from_the_stack_with_no_layer": 0.048}, "r2SCAN": {"vacuum_step_hafnia_less_silica_eV": -0.708, "slab_gap_eV": 3.041, "highest_filled_state_shares": {"Si": 0.01, "O": 0.95, "Hf": 0.03, "Y": 0.0}, "lowest_empty_state_shares": {"Si": 0.0, "O": 0.51, "Hf": 0.48, "Y": 0.0}, "threshold_shift_V": -1.461, "largest_force_left_eV_per_angstrom": 0.048, "dopants": {"Y": {"effective_coordination_number": 5.59, "oxygen_bond_angstrom": 2.28, "share_of_its_oxygens_on_Si": 0.48, "share_of_its_oxygens_on_Hf": 0.76}}, "Si_O_Si_bridges": 40, "oxygens_on_one_Si": 16, "O_O_bonds": 0}, "structure_from_the_learned_potentials": {"cell_angstrom": [10.5, 10.5, 28.0], "elements": "Si Si O O Si O Si O Si Si O O O O O O Si O O Si O O Si O O O O O Si O O O O Si O O Si Si O O Si O Si Si O O Si Si O O O O O O Si O O O O O O O Si O O Si O Si Si O O Si O O O O O O Hf O Hf O O O Hf O O O O O O O Hf O O Hf O O O Hf O Hf Hf Hf Hf O Hf O Hf Hf O Hf O O O O O Hf O O Hf Hf O O Hf Hf O O O O O O O O O Hf Hf O O O Hf O Hf Hf O Y O O O Y O O Y Y", "tags": "0101000011100001110111100100111111100110000111000101011000111001111011102221111221112111112212221111212212212112212121122121211112111222112111121111111111", "positions_angstrom": [[4.026, 0.804, 6.046], [4.058, 0.107, 13.282], [7.85, 9.579, 5.2], [5.622, 10.225, 13.565], [6.425, 9.243, 5.958], [7.815, 1.216, 8.414], [9.622, 6.257, 5.875], [5.628, 2.714, 8.693], [3.342, 8.538, 9.522], [3.465, 4.234, 11.689], [0.9, 6.138, 11.592], [0.784, 2.546, 5.355], [5.471, 4.987, 5.406], [0.204, 5.222, 5.175], [9.85, 6.064, 7.494], [7.21, 7.277, 9.653], [6.786, 1.931, 9.531], [0.514, 8.224, 13.411], [6.724, 6.075, 7.467], [5.974, 6.639, 8.847], [0.078, 4.48, 9.781], [3.607, 3.95, 10.085], [0.508, 4.504, 11.397], [9.876, 7.841, 5.528], [8.093, 5.905, 5.366], [2.144, 9.409, 8.779], [2.8, 4.302, 5.294], [1.184, 4.244, 7.368], [7.634, 6.517, 13.158], [3.624, 0.947, 12.002], [1.432, 6.465, 8.931], [4.681, 3.546, 12.506], [3.708, 1.068, 14.561], [4.766, 4.057, 8.977], [5.655, 5.254, 9.594], [3.598, 0.368, 7.579], [8.024, 10.09, 8.323], [0.957, 7.165, 10.317], [4.507, 7.514, 8.859], [4.524, 2.376, 5.89], [1.084, 0.961, 5.658], [5.212, 10.276, 5.574], [9.383, 9.387, 5.77], [8.389, 8.026, 10.461], [9.886, 4.147, 12.453], [3.527, 5.754, 12.342], [1.238, 4.073, 5.756], [2.177, 0.593, 8.368], [4.113, 4.438, 7.547], [5.671, 1.054, 10.391], [6.049, 7.687, 5.559], [2.352, 7.924, 10.752], [2.629, 0.649, 5.178], [8.205, 9.548, 9.861], [4.796, 1.799, 15.535], [6.734, 9.429, 7.56], [9.28, 9.691, 7.375], [1.032, 0.646, 7.246], [7.625, 2.702, 10.625], [1.889, 3.753, 11.84], [4.249, 9.6, 10.288], [10.432, 10.447, 5.077], [4.257, 4.004, 5.989], [3.434, 9.097, 13.382], [8.62, 6.276, 14.448], [10.423, 9.029, 14.698], [9.976, 7.761, 10.123], [0.467, 5.274, 8.388], [4.096, 0.689, 10.487], [8.189, 7.554, 12.009], [2.753, 1.337, 9.686], [6.55, 6.152, 5.873], [5.458, 9.826, 22.111], [7.924, 8.407, 20.769], [2.908, 9.95, 22.225], [8.321, 3.102, 14.502], [1.382, 6.361, 18.426], [0.12, 1.087, 20.222], [2.469, 6.208, 16.403], [10.431, 9.977, 22.268], [9.76, 1.403, 21.915], [4.331, 9.342, 16.21], [0.174, 8.244, 20.173], [3.757, 7.014, 14.765], [9.527, 4.74, 21.782], [6.73, 6.634, 18.397], [6.667, 10.196, 18.487], [0.712, 3.064, 18.786], [9.106, 9.946, 14.517], [9.342, 6.71, 18.146], [3.019, 6.607, 22.152], [7.948, 4.555, 20.598], [5.303, 1.239, 18.23], [0.523, 3.066, 22.061], [8.392, 6.432, 22.242], [6.679, 10.011, 20.542], [6.71, 8.315, 16.28], [8.907, 4.632, 16.734], [6.051, 3.205, 17.97], [0.24, 8.26, 17.92], [5.487, 1.351, 20.306], [5.228, 8.506, 17.941], [4.163, 8.289, 21.663], [1.853, 3.062, 20.536], [5.165, 8.535, 14.624], [2.676, 8.316, 20.249], [1.564, 10.013, 20.618], [8.71, 1.857, 17.155], [4.215, 1.103, 21.916], [10.462, 1.227, 18.064], [9.461, 9.877, 17.888], [9.585, 8.082, 21.82], [0.332, 6.492, 22.124], [5.321, 5.101, 20.061], [2.753, 4.854, 20.308], [0.143, 4.99, 20.202], [5.74, 1.793, 22.923], [5.296, 5.167, 17.868], [4.069, 10.164, 18.457], [8.61, 3.012, 22.624], [6.889, 6.381, 20.725], [10.462, 4.874, 18.118], [7.998, 0.922, 21.194], [9.844, 8.0, 15.998], [4.282, 4.99, 21.817], [8.048, 6.656, 16.59], [6.535, 5.249, 16.165], [5.423, 8.323, 20.021], [1.016, 4.731, 16.482], [3.439, 3.067, 21.986], [3.931, 4.801, 16.359], [5.609, 3.044, 14.889], [1.526, 5.958, 14.466], [5.511, 6.819, 22.099], [2.693, 1.198, 20.394], [1.646, 6.517, 20.554], [7.447, 3.2, 16.26], [3.885, 1.788, 16.886], [5.971, 4.346, 22.603], [6.185, 1.105, 16.208], [2.266, 7.252, 13.186], [4.118, 6.869, 17.78], [2.473, 10.282, 16.72], [6.8, 2.86, 21.684], [1.264, 1.4, 16.726], [8.037, 10.26, 16.32], [1.956, 8.187, 16.856], [6.26, 7.127, 13.784], [1.37, 10.053, 18.53], [7.082, 3.026, 12.647], [1.187, 9.874, 15.237], [7.004, 5.103, 12.706], [10.14, 4.618, 14.617], [4.961, 5.148, 14.202]]}, "structure_after_r2SCAN": {"cell_angstrom": [10.5, 10.5, 28.0], "elements": "Si Si O O Si O Si O Si Si O O O O O O Si O O Si O O Si O O O O O Si O O O O Si O O Si Si O O Si O Si Si O O Si Si O O O O O O Si O O O O O O O Si O O Si O Si Si O O Si O O O O O O Hf O Hf O O O Hf O O O O O O O Hf O O Hf O O O Hf O Hf Hf Hf Hf O Hf O Hf Hf O Hf O O O O O Hf O O Hf Hf O O Hf Hf O O O O O O O O O Hf Hf O O O Hf O Hf Hf O Y O O O Y O O Y Y", "tags": "0101000011100001110111100100111111100110000111000101011000111001111011102221111221112111112212221111212212212112212121122121211112111222112111121111111111", "positions_angstrom": [[4.026, 0.804, 6.046], [3.977, 0.247, 13.243], [7.85, 9.579, 5.2], [5.541, 10.377, 13.535], [6.425, 9.243, 5.958], [7.815, 1.216, 8.414], [9.622, 6.257, 5.875], [5.628, 2.714, 8.693], [3.334, 8.559, 9.53], [3.414, 4.312, 11.663], [0.828, 6.193, 11.561], [0.784, 2.546, 5.355], [5.471, 4.987, 5.406], [0.204, 5.222, 5.175], [9.85, 6.064, 7.494], [7.198, 7.309, 9.631], [6.792, 1.936, 9.526], [0.429, 8.374, 13.3], [6.724, 6.075, 7.467], [5.967, 6.651, 8.842], [0.047, 4.498, 9.77], [3.59, 3.968, 10.071], [0.458, 4.557, 11.387], [9.876, 7.841, 5.528], [8.093, 5.905, 5.366], [2.142, 9.421, 8.773], [2.8, 4.302, 5.294], [1.184, 4.244, 7.368], [7.562, 6.627, 13.115], [3.601, 1.086, 11.949], [1.443, 6.46, 8.922], [4.631, 3.648, 12.491], [3.603, 1.234, 14.492], [4.764, 4.058, 8.977], [5.648, 5.265, 9.586], [3.598, 0.368, 7.579], [8.024, 10.09, 8.323], [0.926, 7.193, 10.274], [4.5, 7.541, 8.864], [4.524, 2.376, 5.89], [1.084, 0.961, 5.658], [5.212, 10.276, 5.574], [9.383, 9.387, 5.77], [8.381, 8.058, 10.428], [9.825, 4.216, 12.431], [3.452, 5.843, 12.289], [1.238, 4.073, 5.756], [2.177, 0.593, 8.368], [4.113, 4.438, 7.547], [5.676, 1.045, 10.365], [6.049, 7.687, 5.559], [2.31, 7.952, 10.738], [2.629, 0.649, 5.178], [8.196, 9.584, 9.864], [4.683, 1.978, 15.464], [6.734, 9.429, 7.56], [9.28, 9.691, 7.375], [1.032, 0.646, 7.246], [7.612, 2.728, 10.614], [1.845, 3.821, 11.82], [4.206, 9.626, 10.326], [10.432, 10.447, 5.077], [4.257, 4.004, 5.989], [3.348, 9.245, 13.307], [8.538, 6.398, 14.405], [10.316, 9.21, 14.563], [9.952, 7.782, 10.037], [0.467, 5.274, 8.388], [4.091, 0.728, 10.466], [8.191, 7.616, 11.974], [2.75, 1.371, 9.654], [6.55, 6.152, 5.873], [5.301, 10.042, 22.02], [7.766, 8.623, 20.677], [2.751, 10.166, 22.133], [8.219, 3.234, 14.47], [1.256, 6.574, 18.336], [-0.041, 1.314, 20.13], [2.363, 6.398, 16.336], [10.274, 10.194, 22.176], [9.602, 1.619, 21.823], [4.208, 9.52, 16.112], [0.014, 8.454, 20.076], [3.67, 7.168, 14.687], [9.369, 4.957, 21.69], [6.607, 6.839, 18.32], [6.522, 10.393, 18.398], [0.603, 3.27, 18.677], [8.997, 10.122, 14.364], [9.227, 6.924, 18.044], [2.862, 6.824, 22.06], [7.79, 4.771, 20.506], [5.169, 1.433, 18.148], [0.366, 3.282, 21.969], [8.235, 6.649, 22.151], [6.522, 10.228, 20.45], [6.596, 8.502, 16.182], [8.782, 4.816, 16.682], [5.928, 3.403, 17.893], [0.108, 8.478, 17.808], [5.33, 1.567, 20.214], [5.095, 8.72, 17.85], [4.005, 8.506, 21.571], [1.695, 3.278, 20.444], [5.086, 8.677, 14.564], [2.518, 8.533, 20.157], [1.407, 10.229, 20.526], [8.571, 2.042, 17.092], [4.057, 1.319, 21.824], [10.333, 1.439, 17.969], [9.333, 10.084, 17.77], [9.428, 8.298, 21.728], [0.175, 6.709, 22.032], [5.175, 5.294, 19.968], [2.596, 5.071, 20.216], [-0.003, 5.192, 20.113], [5.583, 2.01, 22.832], [5.184, 5.37, 17.79], [3.926, 10.367, 18.356], [8.453, 3.229, 22.532], [6.731, 6.598, 20.633], [10.343, 5.083, 18.036], [7.841, 1.139, 21.102], [9.71, 8.224, 15.886], [4.125, 5.206, 21.725], [7.937, 6.848, 16.503], [6.414, 5.45, 16.083], [5.258, 8.536, 19.929], [0.91, 4.918, 16.42], [3.282, 3.283, 21.894], [3.812, 4.979, 16.304], [5.51, 3.227, 14.856], [1.415, 6.131, 14.405], [5.354, 7.035, 22.007], [2.535, 1.415, 20.302], [1.489, 6.733, 20.462], [7.33, 3.397, 16.214], [3.756, 1.994, 16.799], [5.814, 4.562, 22.511], [6.05, 1.267, 16.139], [2.183, 7.391, 13.12], [4.007, 7.069, 17.68], [2.338, 10.486, 16.6], [6.643, 3.076, 21.592], [1.105, 1.589, 16.594], [7.938, 10.448, 16.188], [1.829, 8.395, 16.757], [6.191, 7.282, 13.695], [1.23, 10.271, 18.428], [7.021, 3.133, 12.611], [1.084, 10.057, 15.096], [6.931, 5.22, 12.658], [10.061, 4.722, 14.577], [4.882, 5.297, 14.144]]}, "run_times": ["melt and quench of 2 cells with the learned potential PET-MAD, 64 runs (154 atoms): 2,004 to 4,438 s each on 4 vCPUs (AMD EPYC, Intel Xeon).", "r²SCAN relaxation, 128 runs (154 atoms): 98 to 738 s each on 16 vCPUs (AMD EPYC, Intel Xeon).", "HSE06 single point, 4 runs (154 atoms): 364 to 607 s each on 16 vCPUs (AMD EPYC)."]}